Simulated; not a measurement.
{"series": "Core levels after a step on amorphous Si₃N₄ with 4.3 NH₂ and 4.3 NH per nm²: HfL₄ binds at N–H and loses L as HL", "what_changes": "the ligand L", "about": "These values are gathered from the members' own records, and the series may have further members that aren't given here. A pair of members is compared in the methods that have both. The methods disagree on it if two put it in opposite orders, each by more than any stated margin, and it's otherwise too close to tell if one is within that margin. Signs are counted likewise. A percentage is null where the mean size is within the margin. Agreement between methods doesn't show that they're right.", "quantities": [{"quantity": "Hf 4f7/2 binding energy from the clean face's vacuum level, in eV", "methods_and_checks": ["Plane-wave PAW DFT in VASP 6.6.1, as the difference of total energies with and without a core hole, corrected on a surface for the hole's periodic images. Each functional takes the same structure, which r²SCAN+rVV10 in our DFT code relaxed, mostly from a learned potential's proposal. Each element's binding energies are tied to one measured line, so the functionals' agreement on their size shows little, and it's their changes between members that test them. The runs have a frozen core, and on our test molecules r²SCAN's 2p shifts of Al, Si, P and S were on average 6 to 7% larger than all-electron PySCF's, by up to 0.6 eV, and some metals' were off by as large a share or more. A small shift whose initial- and final-state parts nearly cancel can be off by a larger one. A member with unlike atoms of an element gives the sort that its note names. Unless the quantity names an element, that atom can be of another element from one member to the next, as the one that binds comes first. Outside metals each face has its own zero, its vacuum level, so a change of binding energy between faces includes that of their potentials, and spectra wouldn't show it as it stands. Members can differ in their site and coverage, and their own records have the known errors."], "members": [{"member": "Cl", "note": "4f7/2 of Hf in Cl3Hf, bonded to 3 Cl, and to 3 N of the surface; its own record has a doubt; its sort is unchecked against measurements. Its energy was slow to settle, probably as electrons drifted into a level that the hole pulls down, so every functional's value may include some or all of that transfer.", "r²SCAN": 20.84, "HSE06": 20.83, "PBEsol": 20.42}, {"member": "NMe₂", "note": "4f7/2 of Hf in C6H18HfN3, bonded to 3 N, and to 2 N of the surface; its sort is unchecked against measurements", "r²SCAN": 19.77, "HSE06": 19.76, "PBEsol": 19.43}], "agreement": {"margin": 0.1, "all methods": {"on_each_member's_sign": {"agree": 2, "disagree": 0}, "on_each_pair's_order": {"agree": 1, "disagree": 0}}, "HSE06 against r²SCAN": {"on_each_member's_sign": {"agree": 2, "disagree": 0}, "on_each_pair's_order": {"agree": 1, "disagree": 0}, "mean_difference": -0.01, "mean_absolute_difference_as_percent_of_the_mean_size": 0.0, "mean_absolute_difference_in_changes_between_members_as_percent_of_their_mean_size": 0.0}, "PBEsol against r²SCAN": {"on_each_member's_sign": {"agree": 2, "disagree": 0}, "on_each_pair's_order": {"agree": 1, "disagree": 0}, "mean_difference": -0.38, "mean_absolute_difference_as_percent_of_the_mean_size": 1.9, "mean_absolute_difference_in_changes_between_members_as_percent_of_their_mean_size": 7.5}}}, {"quantity": "shift from the substrate's own line, of a surface atom that the species has changed, in eV", "methods_and_checks": ["Plane-wave PAW DFT in VASP 6.6.1, as the difference of total energies with and without a core hole, corrected on a surface for the hole's periodic images. Each functional takes the same structure, which r²SCAN+rVV10 in our DFT code relaxed, mostly from a learned potential's proposal. Each element's binding energies are tied to one measured line, so the functionals' agreement on their size shows little, and it's their changes between members that test them. The runs have a frozen core, and on our test molecules r²SCAN's 2p shifts of Al, Si, P and S were on average 6 to 7% larger than all-electron PySCF's, by up to 0.6 eV, and some metals' were off by as large a share or more. A small shift whose initial- and final-state parts nearly cancel can be off by a larger one. A member with unlike atoms of an element gives the sort that its note names. Unless the quantity names an element, that atom can be of another element from one member to the next, as the one that binds comes first. Outside metals each face has its own zero, its vacuum level, so a change of binding energy between faces includes that of their potentials, and spectra wouldn't show it as it stands. Members can differ in their site and coverage, and their own records have the known errors."], "members": [{"member": "Cl", "note": "1s of surface N bonded to H and Si, and to Hf of the species; its sort is unchecked against measurements", "r²SCAN": -0.06, "HSE06": -0.08, "PBEsol": -0.1}, {"member": "NMe₂", "note": "1s of surface N bonded to H and Si, and to Hf of the species; its sort is unchecked against measurements", "r²SCAN": 0.09, "HSE06": 0.07, "PBEsol": 0.04}], "agreement": {"margin": 0.1, "all methods": {"on_each_member's_sign": {"agree": 0, "disagree": 0, "too_close_to_tell": 2}, "on_each_pair's_order": {"agree": 1, "disagree": 0}}, "HSE06 against r²SCAN": {"on_each_member's_sign": {"agree": 0, "disagree": 0, "too_close_to_tell": 2}, "on_each_pair's_order": {"agree": 1, "disagree": 0}, "mean_difference": -0.02, "mean_absolute_difference_as_percent_of_the_mean_size": null, "mean_absolute_difference_in_changes_between_members_as_percent_of_their_mean_size": 0.0}, "PBEsol against r²SCAN": {"on_each_member's_sign": {"agree": 0, "disagree": 0, "too_close_to_tell": 2}, "on_each_pair's_order": {"agree": 1, "disagree": 0}, "mean_difference": -0.045, "mean_absolute_difference_as_percent_of_the_mean_size": null, "mean_absolute_difference_in_changes_between_members_as_percent_of_their_mean_size": 6.7}}}]}